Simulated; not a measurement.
{"material": "amorphous SiO₂/largely crystalline HfO₂ with an oxide layer of Pr, at 10.9×10¹⁴ cations/cm²", "family": "thinner and thicker dipole layers between amorphous silica and largely crystalline hafnia", "design": {"dopant": "Pr", "codopant": null, "share": 50, "cations": 12}, "added_cations_1e14_per_cm2": {"Pr": 10.88}, "method": "Learned potentials made this structure. NEP89 quenched the two films, and PET-MAD relaxed them, and then, with every mass set to 25 u, melted the middle of the stack at 5000 K, held it at 3200 K for 4.5 ps, cooled it to 1400 K in 9 ps and then to 100 K, and relaxed it. r²SCAN in our DFT code at 500 eV (PAW, Γ point, dipole correction) then relaxed it for up to 12 steps, towards 0.12 eV/Å. Atoms tagged 0 stayed where the potentials put them, and those tagged 2 moved as one body. The undoped stacks' and crystalline oxides' values were calculated beforehand in our DFT code, with the same PAW files. A threshold shift is the vacuum step of a blank, which is the same stack with a layer of HfO₂, less this stack's. The learned potential is poor for open 4f shells, so it melted La in place of Pr, and only the DFT relaxation tells the two apart. There Pr is trivalent, with its 4f electrons held in the core, so their levels are left out of the gap. The blank's layer has as many cations as this one. What HSE06 adds to the blank is taken from a blank with eight. No cell was tested for whether bonds still join the silica to the hafnia.", "check_against_measurements": "At this dose the method failed its check. With La, Al and Y, mean shifts from the blank were 0.37 V off, where predicting no shift gives 0.29, though the three came out in the measured order. From the stack with no layer, which wasn't the check's zero, they were 0.20 V off. The measured values were interpolated or scaled from other doses, and the other elements and quantities are unchecked at this one. No measured shift was compared for Pr.", "limits": "There is no silicon channel, gate metal or fixed charge, and the layer was put at the interface by hand. The potentials have no explicit long-range electrostatics. PET-MAD's energies favour large dipoles more than r²SCAN's do, so it probably exaggerates differences between layers. The slab's free faces can set its gap. The melt's height is fixed by an assumed volume for each oxide, which the added thickness mostly repeats.", "note": "This is one small glass. Its step scatters from glass to glass by 0.6 to 1.2 V, depending on the layer, so only the mean of many is a prediction. A state's shares are as our DFT code divides it among the atoms, and another division would give other shares.", "caution": "Some of these results are doubtful; see the notes after them.", "zero_of_the_shifts": "The blank only adds HfO₂ to HfO₂, which should shift nothing, yet its vacuum step lies 0.41 ± 0.05 V from that of the stack with no layer, for an unknown cause. So the zero of these shifts is unsure by about that much, and those from the blank were mostly more negative than the measured ones.", "threshold_shift_of_all_cells_V": {"mean": -0.858, "standard_error": 0.08, "cells": 127, "mean_from_the_stack_with_no_layer": -0.445}, "r2SCAN": {"vacuum_step_hafnia_less_silica_eV": -0.058, "slab_gap_eV": 3.842, "highest_filled_state_shares": {"Si": 0.0, "O": 0.95, "Hf": 0.04, "Pr": 0.01}, "lowest_empty_state_shares": {"Si": 0.09, "O": 0.59, "Hf": 0.02, "Pr": 0.3}, "threshold_shift_V": -2.087, "largest_force_left_eV_per_angstrom": 1.554, "dopants": {"Pr": {"effective_coordination_number": 5.35, "oxygen_bond_angstrom": 2.406, "share_of_its_oxygens_on_Si": 0.57, "share_of_its_oxygens_on_Hf": 0.42}}, "Si_O_Si_bridges": 38, "oxygens_on_one_Si": 20, "O_O_bonds": 0}, "structure_from_the_learned_potentials": {"cell_angstrom": [10.5, 10.5, 31.0], "elements": "Si O O Si O O Si O O O O O O O O O O O Si Si O Si O O O O Si Si O O Si O O Si Si O Si O Si Si O O O O Si Si O O O O O O O Si Si O O O Si Si Si O O Si O O O Si O O O Si O Hf Hf O Hf O O O Hf O O Hf O O O O O O Hf Hf Hf O O O O Hf O Hf Hf O O Hf Hf O O Hf O Hf Hf O Hf O Hf O Hf O O O O O Hf O O Hf O O O Hf O O O O O O O O O O O Hf O Hf O Pr Pr Pr O O O Pr O O Pr Pr O Pr O O O O O Pr O O Pr Pr Pr O O Pr O O", "tags": "110110010111001001101111011001000100010100000111100100100011011010001010111222122112212221121211222211121221122221121111221122121121211221221112111111111111111111111111111111", "positions_angstrom": [[5.199, 9.761, 11.017], [3.391, 6.592, 9.991], [6.627, 9.704, 5.492], [9.977, 3.24, 12.322], [9.523, 6.091, 9.574], [6.718, 4.893, 7.686], [4.509, 2.993, 8.399], [5.871, 2.928, 9.305], [7.6, 8.615, 7.784], [5.302, 0.664, 16.473], [4.906, 5.677, 12.151], [6.479, 9.774, 10.024], [5.556, 5.339, 5.349], [1.045, 4.351, 6.01], [3.941, 9.865, 9.984], [8.348, 3.036, 8.349], [1.243, 9.675, 5.623], [7.367, 4.702, 10.312], [4.427, 1.969, 16.889], [0.204, 8.68, 6.4], [2.628, 7.178, 12.379], [0.033, 5.385, 14.296], [2.49, 0.444, 12.716], [0.836, 8.794, 10.633], [4.457, 6.346, 7.468], [8.521, 3.039, 12.922], [4.017, 6.908, 11.6], [7.862, 9.688, 6.569], [9.864, 2.401, 6.312], [5.198, 3.394, 17.027], [4.021, 10.445, 8.509], [7.293, 3.114, 5.901], [2.915, 6.08, 5.376], [0.67, 2.251, 9.745], [3.371, 5.82, 8.531], [4.822, 3.277, 6.82], [7.117, 3.914, 8.93], [0.223, 0.724, 9.408], [1.555, 5.878, 6.265], [8.195, 6.158, 10.462], [3.652, 4.265, 8.949], [3.831, 10.454, 5.388], [1.917, 5.953, 7.846], [3.85, 1.557, 8.598], [6.113, 4.17, 6.347], [2.124, 1.949, 12.299], [7.155, 7.29, 9.93], [2.006, 2.181, 10.665], [5.339, 0.495, 12.024], [1.891, 1.73, 6.241], [5.171, 9.845, 7.527], [0.056, 9.386, 15.815], [8.015, 0.734, 7.058], [0.844, 2.901, 6.746], [4.918, 7.189, 15.876], [9.223, 9.119, 5.891], [2.683, 10.059, 7.673], [0.941, 3.118, 8.359], [0.022, 9.59, 9.488], [7.553, 8.759, 9.388], [2.395, 0.167, 6.186], [3.431, 1.578, 18.096], [5.051, 9.53, 19.725], [8.362, 2.306, 6.878], [0.61, 2.212, 12.909], [4.749, 7.971, 5.47], [0.517, 7.113, 6.008], [4.431, 6.442, 5.854], [8.966, 9.345, 9.879], [0.293, 8.938, 8.007], [10.112, 3.107, 10.676], [5.069, 9.499, 5.928], [10.48, 5.601, 19.782], [6.216, 2.032, 21.385], [8.905, 10.296, 20.515], [3.705, 9.042, 23.832], [4.822, 7.294, 24.12], [6.187, 0.291, 25.593], [2.149, 7.313, 20.838], [3.703, 5.548, 23.832], [4.82, 0.293, 24.118], [10.25, 0.134, 22.059], [7.373, 2.634, 19.89], [7.486, 9.036, 25.221], [3.705, 2.045, 23.83], [8.613, 7.263, 17.956], [8.955, 5.54, 23.832], [6.231, 2.037, 23.634], [8.63, 0.287, 25.643], [8.18, 0.039, 18.689], [9.127, 7.113, 19.905], [2.237, 9.041, 25.225], [1.038, 5.536, 21.5], [3.381, 3.795, 25.644], [0.251, 7.012, 14.28], [4.749, 2.101, 20.063], [8.63, 3.785, 25.642], [4.819, 3.796, 24.118], [8.634, 7.289, 25.649], [7.482, 2.036, 25.219], [9.848, 7.639, 16.186], [4.965, 5.265, 19.684], [7.911, 1.385, 16.517], [2.234, 2.043, 25.22], [3.495, 3.703, 19.641], [0.938, 3.793, 25.594], [8.956, 9.036, 23.832], [1.136, 8.862, 21.507], [3.334, 2.114, 15.646], [10.074, 7.288, 24.124], [10.07, 3.788, 24.119], [0.985, 9.032, 23.641], [7.485, 5.538, 25.221], [2.436, 9.641, 18.69], [6.012, 9.201, 21.442], [3.386, 7.295, 25.651], [0.757, 1.908, 21.432], [8.038, 8.214, 15.388], [5.674, 3.103, 14.079], [4.866, 0.351, 21.971], [6.233, 9.035, 23.637], [6.193, 7.289, 25.594], [3.554, 0.399, 19.913], [5.365, 3.802, 22.023], [6.188, 3.792, 25.592], [2.234, 5.544, 25.224], [2.184, 0.065, 21.367], [0.981, 2.037, 23.636], [7.762, 8.496, 20.668], [8.624, 2.06, 18.321], [6.232, 5.538, 23.636], [9.863, 1.569, 20.021], [0.982, 5.537, 23.638], [0.033, 3.748, 21.975], [10.235, 7.226, 21.99], [3.38, 0.294, 25.643], [8.954, 2.036, 23.828], [2.633, 4.709, 18.16], [0.943, 7.288, 25.599], [0.939, 0.293, 25.594], [3.412, 6.644, 15.901], [5.944, 5.607, 21.41], [5.166, 7.362, 21.94], [10.07, 0.287, 24.119], [4.974, 8.277, 11.706], [6.621, 5.35, 18.014], [0.413, 4.515, 17.571], [2.85, 7.31, 18.407], [5.855, 5.85, 15.452], [5.354, 7.544, 17.416], [0.078, 4.771, 12.731], [5.477, 3.247, 11.972], [1.14, 4.599, 15.161], [10.313, 8.87, 19.956], [1.479, 0.438, 16.991], [4.421, 0.286, 14.275], [8.361, 3.958, 17.504], [6.916, 9.568, 17.085], [2.091, 2.258, 20.063], [0.012, 2.208, 17.483], [3.247, 3.005, 12.8], [8.552, 6.489, 11.987], [9.058, 5.357, 15.024], [7.152, 6.98, 13.794], [5.338, 8.394, 14.862], [0.821, 6.896, 17.319], [3.62, 4.363, 15.01], [0.803, 6.512, 10.831], [1.38, 9.042, 13.651], [2.706, 4.589, 21.181], [7.362, 0.334, 21.64], [7.68, 3.162, 15.24], [7.561, 5.83, 20.312], [2.673, 9.769, 15.214]]}, "structure_after_r2SCAN": {"cell_angstrom": [10.5, 10.5, 31.0], "elements": "Si O O Si O O Si O O O O O O O O O O O Si Si O Si O O O O Si Si O O Si O O Si Si O Si O Si Si O O O O Si Si O O O O O O O Si Si O O O Si Si Si O O Si O O O Si O O O Si O Hf Hf O Hf O O O Hf O O Hf O O O O O O Hf Hf Hf O O O O Hf O Hf Hf O O Hf Hf O O Hf O Hf Hf O Hf O Hf O Hf O O O O O Hf O O Hf O O O Hf O O O O O O O O O O O Hf O Hf O Pr Pr Pr O O O Pr O O Pr Pr O Pr O O O O O Pr O O Pr Pr Pr O O Pr O O", "tags": "110110010111001001101111011001000100010100000111100100100011011010001010111222122112212221121211222211121221122221121111221122121121211221221112111111111111111111111111111111", "positions_angstrom": [[5.161, 9.705, 10.968], [3.353, 6.621, 9.949], [6.627, 9.704, 5.492], [10.127, 3.152, 12.292], [9.536, 6.003, 9.33], [6.718, 4.893, 7.686], [4.509, 2.993, 8.399], [5.872, 2.928, 9.298], [7.6, 8.615, 7.784], [5.9, 0.359, 16.103], [4.839, 5.556, 11.95], [6.431, 9.675, 9.977], [5.556, 5.339, 5.349], [1.045, 4.351, 6.01], [3.898, 9.842, 9.96], [8.348, 3.036, 8.349], [1.243, 9.675, 5.623], [7.413, 4.695, 10.304], [4.986, 1.588, 16.603], [0.204, 8.68, 6.4], [2.566, 7.045, 12.338], [0.315, 5.215, 14.247], [2.668, 0.348, 12.74], [0.815, 8.734, 10.633], [4.457, 6.346, 7.468], [8.672, 2.927, 12.869], [3.975, 6.836, 11.568], [7.862, 9.688, 6.569], [9.864, 2.401, 6.312], [5.72, 3.016, 16.807], [4.021, 10.445, 8.509], [7.293, 3.114, 5.901], [2.915, 6.08, 5.376], [0.771, 2.202, 9.741], [3.371, 5.82, 8.531], [4.822, 3.277, 6.82], [7.117, 3.914, 8.93], [0.284, 0.689, 9.4], [1.555, 5.878, 6.265], [8.318, 6.11, 10.343], [3.652, 4.265, 8.949], [3.831, 10.454, 5.388], [1.917, 5.953, 7.846], [3.85, 1.557, 8.598], [6.113, 4.17, 6.347], [2.266, 1.844, 12.305], [7.247, 7.257, 9.954], [2.115, 2.071, 10.649], [5.385, 0.456, 11.93], [1.891, 1.73, 6.241], [5.171, 9.845, 7.527], [0.552, 9.41, 15.638], [8.015, 0.734, 7.058], [0.844, 2.901, 6.746], [5.61, 6.852, 15.701], [9.223, 9.119, 5.891], [2.683, 10.059, 7.673], [0.941, 3.118, 8.359], [0.034, 9.568, 9.499], [7.577, 8.728, 9.389], [2.395, 0.167, 6.186], [4.134, 1.243, 17.931], [6.071, 9.263, 19.366], [8.362, 2.306, 6.878], [0.728, 2.084, 12.862], [4.749, 7.971, 5.47], [0.517, 7.113, 6.008], [4.431, 6.442, 5.854], [8.959, 9.389, 9.868], [0.293, 8.938, 8.007], [10.232, 3.081, 10.648], [5.069, 9.499, 5.928], [11.348, 5.198, 19.583], [7.103, 1.438, 21.136], [9.664, 10.088, 20.148], [4.559, 8.546, 23.54], [5.676, 6.797, 23.829], [7.041, -0.206, 25.301], [2.965, 6.971, 20.564], [4.558, 5.051, 23.541], [5.674, -0.204, 23.826], [11.03, -0.268, 21.748], [8.682, 1.368, 19.817], [8.34, 8.54, 24.93], [4.559, 1.548, 23.539], [9.56, 6.564, 17.92], [9.809, 5.043, 23.541], [7.086, 1.54, 23.343], [9.484, -0.21, 25.352], [9.405, -0.587, 18.117], [9.944, 6.682, 19.929], [3.091, 8.544, 24.934], [2.006, 5.072, 21.209], [4.235, 3.298, 25.353], [0.21, 6.88, 14.321], [5.863, 1.679, 19.593], [9.484, 3.289, 25.35], [5.674, 3.299, 23.827], [9.489, 6.792, 25.358], [8.336, 1.54, 24.927], [10.501, 7.696, 16.357], [5.876, 4.787, 19.241], [8.421, 1.034, 16.308], [3.088, 1.546, 24.929], [4.422, 3.253, 19.068], [1.792, 3.297, 25.303], [9.811, 8.54, 23.54], [1.909, 8.478, 21.227], [3.79, 1.61, 15.479], [10.928, 6.792, 23.832], [10.924, 3.292, 23.827], [1.84, 8.535, 23.35], [8.339, 5.041, 24.93], [3.355, 9.291, 18.489], [6.866, 8.707, 21.159], [4.24, 6.799, 25.36], [1.712, 1.414, 21.113], [8.553, 7.924, 15.82], [5.857, 3.078, 14.003], [5.689, -0.086, 21.63], [7.087, 8.538, 23.346], [7.047, 6.792, 25.303], [4.455, 0.062, 19.725], [6.239, 3.251, 21.707], [7.042, 3.295, 25.301], [3.088, 5.047, 24.933], [3.033, -0.383, 21.132], [1.836, 1.54, 23.345], [8.519, 8.149, 20.214], [9.549, 1.561, 17.838], [7.087, 5.042, 23.345], [11.194, 0.943, 19.45], [1.837, 5.04, 23.347], [1.006, 3.268, 21.65], [11.08, 6.741, 21.732], [4.235, -0.202, 25.351], [9.808, 1.539, 23.537], [3.237, 4.103, 17.653], [1.797, 6.791, 25.308], [1.793, -0.204, 25.302], [4.114, 6.301, 15.717], [6.622, 5.1, 21.095], [5.966, 6.893, 21.643], [10.925, -0.209, 23.828], [4.826, 8.278, 11.724], [7.561, 5.323, 17.752], [0.894, 4.379, 17.397], [3.595, 6.984, 18.188], [6.651, 5.571, 15.4], [5.947, 7.293, 17.25], [0.303, 4.667, 12.666], [5.444, 3.259, 11.912], [1.535, 4.584, 15.042], [11.045, 8.479, 19.756], [2.18, 0.133, 16.893], [4.819, -0.253, 14.126], [8.948, 3.507, 17.424], [7.356, 9.402, 17.186], [3.331, 1.885, 20.144], [0.786, 2.019, 16.998], [3.309, 2.977, 12.791], [8.931, 6.452, 11.784], [9.375, 4.887, 14.905], [8.051, 6.784, 13.963], [6.007, 8.028, 14.632], [1.597, 6.784, 17.081], [3.894, 4.037, 15.104], [0.762, 6.422, 10.76], [1.582, 8.948, 13.534], [3.664, 4.366, 20.548], [8.195, -0.281, 21.579], [7.864, 2.919, 15.13], [8.349, 5.382, 20.238], [3.123, 9.243, 15.055]]}, "notes_on_the_results": {"known_limit": "Where our DFT code holds a lanthanide's 4f shell in the core, it uses pslibrary's PAW files with an added f projector. That projector was set by agreement with VASP, so a repeat in VASP isn't wholly independent. "}, "run_times": ["melt and quench of 2 cells with the learned potential PET-MAD, 64 runs (174 atoms): 2,315 to 6,805 s each on 4 vCPUs (AMD EPYC, Intel Xeon).", "r²SCAN relaxation in our DFT code, 128 runs (174 atoms): 188 to 1,014 s each on 16 vCPUs (AMD EPYC, Intel Xeon).", "HSE06 single point in our DFT code, 4 runs (174 atoms): 614 to 946 s each on 16 vCPUs (AMD EPYC, Intel Xeon)."]}